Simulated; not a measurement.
{"formula": "Ba2SrRhO6", "space_group": "Fm-3m", "property": "refractive index and optical absorption", "method": {"name": "r²SCAN by independent particles, moved to HSE06's gap, without excitons, local fields, phonons or spin–orbit coupling", "program": "dft", "known_error": "We have no test on magnets, and in our tests on 54 other crystals with direct gaps over 1.2 eV, it missed the refractive index measured below the gap by 3% on average."}, "notes": ["The onsets share the error of HSE06's gap. In our one test on a magnet of a 4d or 5d metal HSE06's gap was about 2 eV wider than the measured one, and in 44 magnetic insulators of 3d metals it missed by 0.7 eV on average.", "The remaining notes are on the crystal's structure and ground state.", "r²SCAN can choose the wrong magnetic order, or give one to a crystal that really has none."], "caution": "Some of these results are doubtful; see the notes after them.", "values": {"refractive_index_at_long_wavelengths": 2.56, "electronic_permittivity": 6.56, "refractive_index_at_589_nm": 3.05, "abbe_number": null, "onset_of_direct_absorption_at_1_per_μm_eV": 1.76, "onset_above_band_gap_eV": 0.54, "onset_of_direct_absorption_at_10_per_μm_eV": 1.86, "direct_absorption_at_589_nm_per_μm": 37, "efficiency_of_an_ideal_solar_cell_0.5_μm_thick_by_direct_absorption_percent": 20.0}, "structure": {"cell": {"a": 8.545}, "sites": [["Ba", "8c", 0.25, 0.25, 0.25], ["Sr", "4a", 0, 0, 0], ["Rh", "4b", 0.5, 0.5, 0.5], ["O", "24e", 0.2759, 0, 0]], "relaxed_in": "r²SCAN", "starting_structure": "a calculated one from the Alexandria database"}, "ground_state": {"method": "r²SCAN", "program": "dft", "energy_above_hull_meV_per_atom": 10, "magnetic_order": "antiferromagnetic"}, "notes_on_the_results": {"notes": ["Every transition is moved up by 0.77 eV, which makes the least direct gap 1.22 eV, as in HSE06. That is also its band gap.", "The transition across r²SCAN's least direct gap is forbidden or nearly so: its Kane energy 2|p|²/m is under 0.01 eV. No transition at that point up to 3.0 eV higher has a mean Kane energy of 1 eV.", "Direct absorption that is under 1 per μm, but can still matter in a thick piece, begins at the least direct gap of 1.22 eV.", "The polarisations' onsets lie close together: their spread, from where one reaches 1 per μm to where all do, is 0.02 eV.", "Up to 8 eV, the mean ε₂, smoothed by 0.1 eV, has peaks of 8.3 at 2.1 eV, 9.1 at 2.7 eV, 1.4 at 4.0 eV and 6.5 at 5.5 eV.", "Light of 589 nm lies above the direct gap, so the index there is the real part of a complex one, which we haven't tested and which can change fast with the wavelength. The mean index doesn't rise from 656 nm to 486, where it is 3.88 and 2.84, so it has no Abbe number.", "Sunlight (AM1.5G) offers 39.1 mA/cm² above the band gap of 1.22 eV, of which a film 500 nm thick on a mirror, with no reflection at its front, absorbs 23.9. With only the radiative loss of a perfect absorber with that gap, a film's efficiency would be 20.0%. That is as uncertain as the absorption near the edge.", "The shift exceeds the gap that it corrects, so the strength of the absorption near the edge is uncertain. Where that absorption is strong, the index is uncertain too, even at long wavelengths. In a magnet one shift for all transitions is crude, and those within an ion's own shell, which colour many such crystals, are missing. Its magnetic order, with its orbitals, has less symmetry than the given structure, and so adds to any difference between polarisations. Domains, or warmth, would average that part out.", "The order of its spins splits polarisations that the given structure makes alike, so the spread of the onsets is unsure, and the birefringence may owe something to that order.", "HSE06 can hold up moments and open a false gap in a compound of a 4d or 5d metal that is really a metal, as many ruthenates and molybdates are.", "The remaining notes are on the crystal's structure and ground state.", "The crystal lies 10 meV per atom above another structure of this formula, one from Alexandria in space group P2_1/c.", "Without a U, the gap in r²SCAN of a compound with moments on an open d shell can be several times too narrow.", "The ground state leaves out spin–orbit coupling, which is strong on Rh, and can change or remove the moments, and with them the order and any gap."]}, "run_times": {"this_property": ["HSE06 single point (20 atoms, 32 k-points, spin-polarised): 22 s on 16 vCPUs (AMD EPYC).", "r²SCAN single point with independent-particle optics (20 atoms, 108 k-points, 188 bands, k·p interpolation between the k-points, spin-polarised): 2.4 min on 4 vCPUs (AMD EPYC).", "r²SCAN single point with independent-particle optics (20 atoms, 108 k-points, 1 k-point for the optics, 64 empty bands, spin-polarised): 23 s on 16 vCPUs (AMD EPYC).", "Together these used 22 vCPU-minutes."]}}